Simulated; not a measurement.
{"formula": "Nb6MnGa", "space_group": "Pm-3", "property": "magnetic ground state among collinear orders", "method": {"name": "r²SCAN", "program": "dft", "known_error": "On metals of V to Ni other than oxides and halides in our tests, it told rightly whether a magnet has a net moment or is an antiferromagnet in 82 of 96, made strong magnets' net moments 14% too large on average, and gave moments to 13 of 22 that have no magnetic order. Its competing phases and elements may have used any of our builds. Put on one zero, their energies agreed within 0.13 meV per atom in nine of ten, but about one magnetic run in fifty ended in another state."}, "notes": ["The moments are spins alone, and a site's is that within a sphere whose radius is about 0.4 of its atom's shortest bond.", "The polarisation is averaged over about 0.1 eV.", "Moments that are too large can reverse the polarisation's sign, as they do in iron.", "In our tests r²SCAN made most magnetic metals' net moments too large, a few by over half. A weak moment can be several times too large, and even a large one may not be real."], "caution": "Some of these results are doubtful; see the notes after them.", "structure": {"cell": {"a": 5.159}, "sites": [["Nb", "6f", 0.2452, 0, 0.5], ["Mn", "1a", 0, 0, 0], ["Ga", "1b", 0.5, 0.5, 0.5]], "relaxed_in": "r²SCAN", "starting_structure": "a calculated one from the Alexandria database"}, "values": {"magnetic_order": "ferrimagnetic", "kind_of_order_is_decided_in_this_method": true, "net_moment_μB_per_formula_unit": 0.46, "magnetisation_T": 0.039, "site_moments_μB": {"Nb": -0.25, "Mn": 3.17}, "spin_polarisation_at_fermi_level_percent": 1, "list_of_orders": [{"order": "parallel spins on Mn", "energy_meV_per_magnetic_atom": 0}, {"order": "spins opposed in 1/6 of the Mn–Mn pairs at 5.16 Å", "energy_meV_per_magnetic_atom": 67}, {"order": "spins opposed in 1/3 of the Mn–Mn pairs at 5.16 Å", "energy_meV_per_magnetic_atom": 115}, {"order": "spins opposed in 2/3 of the Mn–Mn pairs at 5.16 Å", "energy_meV_per_magnetic_atom": 146}, {"order": "spins opposed in all of the Mn–Mn pairs at 5.16 Å", "energy_meV_per_magnetic_atom": 154}]}, "ground_state": {"method": "r²SCAN", "program": "dft", "energy_above_hull_meV_per_atom": 0}, "notes_on_the_results": {"notes": ["By their coarse meshes of k-points, the list's energies can be several meV off.", "The sites' moments are largely cancelled by an opposed spin that is spread over the other atoms and between them.", "This is the lowest state found from five collinear starts. The list's distances and energies, per Mn, are from rougher runs with fewer k-points, on the structure relaxed from parallel spins. With the two compared states relaxed and with the full k-points, the best other state of short period whose large spins aren't parallel (spins opposed in 1/3 of the pairs at 5.16 Å) lies 108 meV per Mn higher. An order that turns over less often, as with two layers up and two down, or unevenly, as with one spin in four, lies closer to parallel spins, at +63 meV per Mn with the full k-points, but isn't counted as the best other state."]}}